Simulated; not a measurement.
{"formula": "YNi2B2C", "space_group": "I4/mmm", "property": "vacancy", "of": {"defect": "B vacancy", "charge": 0}, "method": {"name": "r²SCAN supercell, relaxed in a fixed cell", "program": "dft", "known_error": "In 25 pure metals the vacancy's energy was 0.3 eV from the measured one on average and up to 1.1 eV off; no alloy or metallic compound was checked, and of magnetic compounds only two oxides, whose O vacancies were 0.3 and 0.9 eV too high."}, "notes": ["It is in a supercell of 72 atoms that repeats every 10.0 Å.", "In the compound the chemical potential of B is at most its element's, and wherever it is lower, the vacancy costs less by as much."], "values": {"formation_energy_with_its_atom_put_in_its_element_eV": 2.21, "the_same_with_no_atom_moved_eV": 2.32, "element_as": "α-rhombohedral B (space group R-3m)", "change_of_net_moment_muB": 0.0}, "structure": {"cell": {"a": 3.519, "c": 10.404}, "sites": [["Y", "2a", 0, 0, 0], ["Ni", "4d", 0, 0.5, 0.25], ["B", "4e", 0, 0, 0.3565], ["C", "2b", 0, 0, 0.5]], "relaxed_in": "r²SCAN", "starting_structure": "a calculated one from the Materials Project"}, "ground_state": {"method": "r²SCAN", "program": "dft", "energy_above_hull_meV_per_atom": 0, "magnetic_order": "none"}, "notes_on_the_results": {"notes": ["Relaxing moves the nearest atom, C, by 0.17 Å inwards.", "A learned potential (PET-OMat) gave DFT its first guess, and found no other low minimum by pushing the atoms around this vacancy."]}, "run_times": {"this_property": ["The learned potential PET-OMat, relaxations of a supercell with a vacancy (71 atoms, 1 defect position): 89 s on 16 vCPUs (AMD EPYC).", "r²SCAN relaxation in a fixed cell, 2 runs (3×3×3 k-mesh, 4 steps): 4.8 min (72 atoms) and 6.5 min (71 atoms) on 16 vCPUs.", "r²SCAN single point, 5 runs: from 29 s (6 atoms, 2,304 k-points) to 7.5 min (71 atoms, 3×3×3 k-mesh, spin-polarised) on 16 vCPUs, summing to 22 min.", "r²SCAN single point (6 atoms, 324 k-points): 6 s on 4 vCPUs (Intel Xeon).", "Together these used 9.4 vCPU-hours.", "Its runs, timed or not, include those on the perfect crystal, but not any shared ones behind its element's energy."]}}